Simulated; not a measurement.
{"material": "amorphous Ge₃₉P₁₂Se₂₇S₂₂", "nominal_atomic_percent": {"Ge": 39.0, "P": 12.0, "S": 22.0, "Se": 27.0}, "how_its_cells_were_made": "A learned potential (a NEP) cooled 6 melts of about 100 atoms (starting temperature 1200 K) at 0.7 K/ps, under 0.3 GPa, and another, PET-MAD, annealed them. VASP, in r²SCAN+rVV10 without spin, then relaxed each glass's atoms and volume at 0 K. The melts were cooled under a load, which was chosen to bring six trial glasses near their measured densities. So fast a quench leaves more disorder than a real glass has, and the composition may really crystallise or unmix.", "cell": "Number 2 of 6. One cell's values scatter about the glass's.", "atoms_in_the_cell": {"Ge": 39, "P": 12, "S": 22, "Se": 27}, "structure": {"method": "A learned potential's quench, last relaxed in r²SCAN+rVV10 by our DFT code.", "cubic_cell_side_angstrom": 13.569, "positions_angstrom": {"Ge": [[13.3, 0.37, 13.39], [2.87, 0.8, 1.77], [11.91, 4.97, 1.63], [3.56, 2.11, 9.05], [2.85, 8.25, 9.67], [1.2, 11.23, 3.0], [11.56, 11.87, 6.59], [5.27, 11.15, 12.95], [10.8, 11.87, 13.49], [4.73, 0.77, 10.75], [0.08, 2.49, 6.43], [5.1, 5.45, 10.17], [11.96, 9.44, 9.32], [7.39, 2.12, 5.08], [3.82, 9.77, 4.86], [8.17, 8.85, 8.1], [7.95, 1.81, 1.48], [1.44, 4.42, 4.0], [9.16, 0.62, 7.43], [6.4, 10.77, 8.36], [7.0, 9.28, 4.59], [8.64, 12.84, 12.58], [10.55, 3.78, 13.18], [1.73, 7.41, 3.54], [12.76, 7.95, 13.36], [10.23, 8.58, 6.56], [7.74, 1.33, 11.41], [13.24, 5.07, 11.78], [8.94, 6.51, 0.33], [8.47, 11.41, 4.4], [1.77, 12.39, 12.51], [8.49, 9.29, 12.07], [8.5, 3.74, 11.58], [11.12, 3.02, 9.6], [0.97, 0.25, 7.3], [7.67, 12.31, 6.67], [0.56, 10.81, 9.53], [4.74, 3.13, 0.78], [11.09, 0.04, 2.74]], "P": [[2.26, 8.56, 11.93], [5.14, 7.74, 9.37], [12.25, 2.97, 11.69], [6.78, 5.72, 3.44], [7.24, 6.72, 7.24], [1.65, 4.97, 10.39], [0.9, 10.29, 11.86], [0.28, 2.68, 2.9], [9.44, 11.9, 2.04], [5.52, 9.46, 6.47], [5.12, 7.35, 7.13], [7.76, 7.02, 5.11]], "S": [[1.36, 0.93, 3.46], [8.96, 1.85, 3.54], [8.39, 5.14, 2.3], [2.12, 8.45, 5.47], [3.31, 5.21, 11.6], [0.31, 5.53, 0.3], [5.68, 1.44, 12.66], [13.52, 6.13, 4.03], [2.46, 10.04, 8.42], [8.46, 2.67, 6.93], [10.6, 11.2, 8.45], [1.92, 3.73, 6.07], [6.64, 0.52, 9.6], [7.7, 12.87, 1.23], [12.66, 12.14, 1.4], [12.46, 2.67, 4.47], [7.61, 8.49, 0.37], [9.81, 6.81, 5.13], [4.82, 1.47, 2.48], [10.95, 0.35, 6.05], [7.35, 11.13, 11.41], [11.99, 12.9, 11.84]], "Se": [[5.02, 3.88, 8.37], [1.6, 8.95, 1.83], [3.81, 12.14, 11.02], [12.03, 6.91, 11.13], [10.26, 1.48, 0.55], [3.22, 11.96, 4.62], [10.99, 7.28, 1.56], [3.36, 0.55, 7.22], [5.89, 3.95, 4.59], [10.19, 0.8, 9.6], [3.28, 5.64, 3.11], [2.89, 12.02, 1.16], [4.41, 8.82, 12.65], [12.17, 3.92, 7.67], [12.41, 8.14, 7.24], [6.65, 5.24, 12.01], [0.32, 11.81, 6.11], [10.74, 10.33, 4.85], [8.71, 7.81, 10.2], [5.17, 9.02, 3.03], [10.8, 9.77, 12.35], [1.56, 6.38, 8.69], [9.36, 4.57, 9.55], [0.38, 13.32, 9.52], [6.1, 0.14, 5.43], [2.43, 2.34, 0.08], [1.41, 2.79, 9.82]]}}, "density": {"method": "The volume that VASP's r²SCAN+rVV10 gave after the learned potential's quench.", "known_error": "It was about 4% under the measured density in 32 chalcogenide glasses and films.", "g_per_cm3": 4.02}, "thermal_conductivity": {"method": "Calculated by the harmonic theory of Allen and Feldman, in r²SCAN+rVV10 without spin, by our plane-wave PAW DFT code. That relaxed the cell's atoms again at its volume, to 0.003 eV/Å, and found its force constants by perturbation theory, at 300 eV and Γ. They were interpolated to 4×4×4 wavevectors, with the long-ranged forces of the Born charges. A mode's diffusivity sums its couplings to the others by the heat flux, and we gave that sum's delta function a Gaussian's standard deviation of 0.53 meV, which is four spacings of the lower half of the modes. The modes have Bose–Einstein statistics, and the structure is frozen at every temperature. Anharmonicity, the long free paths of sound waves, any electrons' heat and a film's interfaces are left out.", "known_error": "It usually reads low, and it failed its check on changes. For about 35 chalcogenide glasses and films at room temperature, it gave a median of about 0.75 of the measured value, and 0.6 to 1.15 for eight in ten. Most bulk selenides read about 0.7, as did Ge₂Sb₂Te₅, the best-measured film, while one laboratory's films and two Te-rich glasses mostly read high. It followed the changes among bulk Ge–Ga–Se glasses, but among like tellurides it did worse than assuming none. Other temperatures are unchecked, and many such glasses soften or crystallise below 600 K.", "at_300_k_w_per_m_k": 0.21, "along_x_y_and_z_at_300_k_w_per_m_k": [0.225, 0.214, 0.19], "by_temperature_w_per_m_k": {"100 K": 0.18, "150 K": 0.196, "200 K": 0.204, "250 K": 0.208, "300 K": 0.21, "400 K": 0.212, "500 K": 0.213, "600 K": 0.214}}, "dielectric_response": {"method": "Perturbation theory in r²SCAN+rVV10 by our DFT code, on one shifted k-point, with the ions' part from the harmonic modes at Γ. One soft mode can dominate that part in a cell.", "known_error": "These weren't checked against measurements, and defect levels in a quenched cell's gap can inflate them. In 99 chalcogenide cells the electronic constant was a median 6% above that of a method in VASP, and the static one 9%. In this cell, the program warned that the k-points may be too few for this response.", "electronic_dielectric_constant": 10.8, "static_dielectric_constant": 17.6, "mean_born_charges_e": {"Ge": 2.14, "P": 0.15, "S": -1.92, "Se": -1.59}}, "run_times": ["r²SCAN+rVV10 relaxation, perturbation theory with a field and Allen–Feldman sums in our DFT code (100 atoms): 641 s on 16 vCPUs (AMD EPYC)."]}